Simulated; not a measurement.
{"formula": "Gd3BiO4I4", "space_group": "Amm2", "property": "Bader charges", "method": {"name": "r²SCAN+rVV10, with Bader's analysis of the density", "program": "our DFT code", "known_error": "In our tests on over 100 crystals, our DFT code's and VASP's mean charges of an element differed by 0.01 e in the median, and by about 0.3 e at most, in perchlorates, where our DFT code's match a calculation with all the electrons."}, "notes": ["Sites are numbered by element in the order of the structure's list, and are given only where an element's atoms differ by 0.05 e or more.", "A Bader charge is not an oxidation state: in a salt it's usually smaller, and in an alloy it also counts how the atoms share the space.", "Our own script averages the atoms' charges, and gives any maximum of the density on a bond between two like atoms of a non-metal or metalloid to those atoms.", "The values leave out spin–orbit coupling.", "The remaining notes are on the crystal's structure and ground state.", "Without spin–orbit coupling, a wide gap in r²SCAN+rVV10 of an oxide of Bi is typically within about 10% of the measured edge of absorption.", "With spin–orbit coupling a gap in r²SCAN+rVV10 is usually too narrow, so it needn't be nearer the real one than the gap without.", "r²SCAN+rVV10 can choose the wrong magnetic order, or give one to a crystal that really has none."], "caution": "The crystal's structure or ground state is in some doubt; see the notes after the results.", "structure": {"cell": {"a": 3.966, "b": 7.95, "c": 18.392}, "sites": [["Gd", "2a", 0, 0, 0], ["Gd", "4e", 0.5, 0.2484, 0.1241], ["Bi", "2a", 0, 0, 0.4988], ["O", "2b", 0.5, 0, 0.063], ["O", "2b", 0.5, 0, 0.5629], ["O", "4d", 0, 0.2482, 0.5627], ["I", "2a", 0, 0, 0.2254], ["I", "2a", 0, 0, 0.7244], ["I", "4e", 0.5, 0.2404, 0.8978]], "relaxed_in": "r²SCAN+rVV10", "starting_structure": "a calculated one, made by putting other elements into a structure from the Materials Project or the Crystallography Open Database and relaxing it with the learned potential PET-OMat"}, "values": {"mean_charges_e": {"Gd": 2.07, "Bi": 1.81, "O": -1.34, "I": -0.67}, "charges_of_unlike_sites_e": {"O1": -1.37, "O2": -1.31, "O3": -1.34, "I1": -0.7, "I2": -0.7, "I3": -0.64}, "mean_basin_volumes_Å3": {"Gd": 15.9, "Bi": 19.4, "O": 12.6, "I": 43.1}}, "ground_state": {"method": "r²SCAN+rVV10", "program": "our DFT code", "energy_above_hull_meV_per_atom": 5, "magnetic_order": "antiferromagnetic", "kind_of_order_is_decided_in_this_method": false}, "notes_on_the_results": {"notes": ["The remaining notes are on the crystal's structure and ground state.", "The magnetic order is undecided, since the lowest states are too close to rank with confidence.", "The gap depends on the order: in r²SCAN+rVV10 and on the same k-points, another state, with a net moment of 7.0 μB per formula unit, has a gap that is 0.07 eV narrower.", "The ground state's band edges weren't searched for again with spin–orbit coupling, so its gap with that may be too wide."]}, "run_times": {"this_property": ["Our DFT code, r²SCAN+rVV10 single point with Bader charges (24 atoms, 60 k-points, spin-polarised): 77 s on 16 vCPUs (AMD EPYC)."]}}